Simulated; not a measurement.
{"formula": "Mg4Ta2O9", "space_group": "P-3c1", "property": "point defect", "of": {"defect": "O vacancy", "site": ["O", "6f", 0.2885, 0, 0.25]}, "method": {"name": "DD-RSH-CAM supercell at one k-point, with the atoms relaxed from where r²SCAN left them after a search in PBEsol, and corrected for its size, with r²SCAN's changes of energy in a larger supercell of 270 atoms", "program": "VASP 6.6.1, with our DFT code for the band gap and the permittivities, and pydefect 0.10.1 for the correction", "known_error": "Seven anion vacancies' levels were 0.2 eV from measured ones on average; those tests had no larger supercell and no relaxation in the hybrid."}, "notes": ["VASP then relaxed the perfect cell and three of the defect's structures in DD-RSH-CAM, on the same lattice. The perfect cell's atoms moved by up to 0.02 Å, which gained 0.41 eV, and the defect's structures were given the same moves beforehand. The valence-band top is the perfect cell's highest level, moved by r²SCAN's step from its k-point to the true top. The gap of 7.87 eV is DD-RSH-CAM's by our DFT code on r²SCAN's structure, plus the 0.18 eV by which relaxing widened it at the cell's k-point. These values leave out spin–orbit coupling, which narrows the ground state's gap by 0.06 eV. DD-RSH-CAM's share of exact exchange falls from 100% at short range to 28% at long range, which is the inverse of the crystal's electronic permittivity, and is half way between at 0.3 Å. Where a band edge is made of d levels whose shell isn't full, DD-RSH-CAM's gap can be far too wide: by 1 to 3 eV in the monoxides from MnO to NiO (Liu et al., 2020, J. Phys.: Condens. Matter 32, 015502). In our tests it is 0.7 eV too wide in TiO₂, whose shell is empty, and in LiCoO₂, whose cobalt has no moment, it is 6.5 eV where HSE06 gives 4.2.", "An element's sites are numbered in the order in which the structure lists them.", "The remaining notes are on the crystal's structure and ground state.", "In a wide-gap oxide of Ti, V, Nb, Ta, Mo or W, the gap in r²SCAN is typically 0 to 15% below the measured edge of absorption, by our tests."], "caution": "Some of these results are doubtful; see the notes after them.", "values": {"host_band_gap_eV": 7.87, "stable_charges": [2, 1, 0], "further_charges_may_be_stable": true, "transition_levels": [{"charges": "+2/+1", "above_valence_band_eV": 4.61, "below_conduction_band_eV": 3.25}, {"charges": "+1/0", "above_valence_band_eV": 5.06, "below_conduction_band_eV": 2.81}], "capture_of_a_carrier": {"charge_before": 1, "captures": "hole", "zero_phonon_line_eV": 4.61, "relaxation_energy_eV": 1.54, "mean_phonon_energy_meV": 61, "huang_rhys_factor": 25.4, "classical_barrier_to_nonradiative_capture_eV": 1.54, "emission_peak_if_radiative_eV": 3.08, "emission_width_at_300_K_eV": 0.79}}, "structure": {"cell": {"a": 5.156, "c": 14.03}, "sites": [["Mg", "4d", "1/3", "2/3", 0.0162], ["Mg", "4d", "1/3", "2/3", 0.3094], ["Ta", "4c", 0, 0, 0.1426], ["O", "6f", 0.2885, 0, 0.25], ["O", "12g", 0.0287, 0.3467, 0.9153]], "relaxed_in": "r²SCAN", "starting_structure": "a measured one from the Crystallography Open Database"}, "ground_state": {"method": "r²SCAN", "program": "our DFT code", "energy_above_hull_meV_per_atom": 0, "magnetic_order": "none"}, "notes_on_the_results": {"notes": ["Charges from +2 to 0 were calculated, in a supercell of 120 atoms whose images lie 10.3 Å apart. There, at one mean-value k-point, away from Γ, VASP relaxed 17 defect structures with PBEsol, and then, with r²SCAN, the best at each charge that the defect held. A relaxation stops, often at its first step in the second functional, once it is predicted to gain under 4 meV more in the first or 8 meV in the second, and that gain is counted. One that runs out of steps may have up to 50 meV left. The size correction (after Kumagai and Oba) uses a static permittivity of 11.4 to 12.9 by axis. Each of two sites of O had its own search through the charges. The numbers here are for the site O1, on which the defect costs least in r²SCAN, to within 0.1 eV, in mid-gap.", "With r²SCAN, VASP also relaxed the states that are stable or nearly so in a larger supercell, of 270 atoms whose images lie 15.5 Å apart, and corrected them likewise. That changed their energies by −0.09 eV at +2, +0.02 eV at +1 and +0.03 eV at 0. DD-RSH-CAM wasn't run in that cell, and its energies at those charges are given the same changes. A still larger cell might move a level by up to as much again, either way.", "As the Fermi level rises through the gap, the defect's charge goes from +2 to +1, then 0. (+2/+1) lies 4.61 eV above the valence-band top and 3.25 eV below the conduction-band bottom. (+1/0) lies 5.06 eV above the valence-band top and 2.81 eV below the conduction-band bottom. No negative state was found to be stable in the gap.", "Counting from the valence-band top, the study from r²SCAN's energies, in HSE06's gap of 6.0 eV, has (+2/+1) at 3.31 eV; (+1/0) at 3.91 eV. That puts (+2/+1) 2.65 eV and (+1/0) 2.04 eV below HSE06's conduction-band bottom.", "At a charge of +2, its 2 nearest Mg (at first 2.03 Å away) move about 0.3 Å outwards, and its 2 nearest Ta (at first 2.10 Å away) move about 0.2 Å outwards. At a charge of +1, with one unpaired electron and 66% of the atoms' spin on two Ta and two O, its 2 nearest Mg (at first 2.03 Å away) move about 0.2 Å outwards, and its 2 nearest Ta (at first 2.10 Å away) move about 0.05 Å outwards. At a charge of 0, its 2 nearest Mg (at first 2.03 Å away) move about 0.05 Å outwards, and its 2 nearest Ta (at first 2.10 Å away) move by under 0.05 Å on average.", "The defect's own relaxation in DD-RSH-CAM gained 0.05 eV at +2, 0.02 eV at +1 and 0.02 eV at 0.", "At a charge of +1 the defect can capture a hole from the valence-band top, which frees 4.61 eV. The atoms then move, by 2.9 amu^½ Å in mass-weighted distance, and give 1.54 eV to phonons, so the emission peaks at 3.08 eV. Of that relaxation, 0.37 eV is the correction for the cell's size, mostly for the ions' polarisation beyond it. The motion and its forces are only those within the cell. By the forces that set off that motion, the phonons' mean energy is 61 meV, and so the Huang–Rhys factor is 25. That makes the band 0.72 eV wide at half its height in the cold, and 0.79 eV at 300 K. The two states' parabolas cross 1.5 eV up, which is the classical barrier to capture without light. Any error in DD-RSH-CAM's gap passes into these energies. Stiff modes rule the phonons' mean energy, so the Huang–Rhys factor is a lower bound. This hybrid's light wasn't checked against measurement.", "No run was made at a negative charge, since the search stops where PBEsol shows no level of the defect's own for more electrons, so such a state isn't ruled out.", "The levels on the other site are only for information, and are from r²SCAN's energies in the first supercell, counted from HSE06's valence-band top. On O2 it costs 0.24 eV more in mid-gap, and has (+2/+1) at 3.36 eV; (+1/0) at 4.36 eV; (0/−1) at 5.39 eV."]}, "run_times": {"this_property": ["Our DFT code, r²SCAN DFPT permittivity and Born charges with their ground state (30 atoms, 36 k-points, further k-points of its own for the field's response): 14 s on 16 vCPUs (AMD EPYC).", "Our DFT code, RPA@r²SCAN dielectric matrix at one q-point with its ground state (30 atoms, 4 k-points, 1,347 empty bands, 150 eV screening cutoff): 45 s on 16 vCPUs (AMD EPYC).", "Our DFT code, DD-RSH-CAM single point (30 atoms, 36 k-points): 60 s on 16 vCPUs (AMD EPYC).", "Our DFT code, DD-RSH-CAM's screened stand-in single point with band energies (30 atoms, 36 k-points, bands at 3 k-points): 2.3 min on 16 vCPUs (Intel Xeon).", "Our DFT code, HSE06 single point with band energies (30 atoms, 36 k-points, bands at 3 k-points): 1.7 min on 16 vCPUs (AMD EPYC).", "Our DFT code, r²SCAN single point with band energies (30 atoms, 72 k-points, bands at 4 k-points): 19 s on 4 vCPUs (Intel Xeon 6975P-C).", "Our DFT code, r²SCAN DFPT Γ-point phonons, permittivity and Born charges with their ground state (30 atoms, 36 k-points, further k-points of its own for the field's response): 61 s on 16 vCPUs (AMD EPYC).", "pydefect, finite-size charge corrections, 25 runs: 2 to 4 s each on 4 vCPUs, summing to 68 s.", "Its runs, timed or not, include those on the perfect crystal, and the semilocal search for the defect's structures."]}}